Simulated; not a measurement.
{"formula": "LuAgS2", "space_group": "I4_1/amd", "property": "spin–orbit splittings at the band edges", "method": {"name": "r²SCAN with spin–orbit coupling", "program": "dft", "known_error": "In our tests on 11 semiconductors with no atom heavier than tellurium, r²SCAN's split-off energies were typically 5% under the measured ones (in Carrier and Wei, arXiv:cond-mat/0403409), while its gaps are usually too narrow, and its spin splittings have had only one test against measurement (Sakano et al., arXiv:1205.3005)."}, "notes": ["The bands, and so the gap, were made self-consistent with spin–orbit coupling, with no atom moved.", "The crystal has an inversion, which with time reversal keeps every level twofold, so no band's spins are split.", "Coordinates of k are in the reciprocal axes of the conventional cell.", "The remaining notes are on the crystal's structure and ground state.", "r²SCAN puts Cu's and Ag's filled d levels too high, so such a compound's gap is typically 0.6 to 1.1 eV too narrow, and can close."], "structure": {"origin_choice": 2, "cell": {"a": 5.347, "c": 11.778}, "sites": [["Ag", "4a", 0, 0.75, 0.125], ["Lu", "4b", 0, 0.25, 0.375], ["S", "8e", 0, 0.25, 0.1479]], "relaxed_in": "r²SCAN", "starting_structure": "a calculated one from the Materials Project"}, "values": {"r²SCAN_gap_without_the_coupling_eV": 1.18, "r²SCAN_gap_with_the_coupling_eV": 1.17, "valence_top_at": "near k = (0.5, 0.49, 0.01)", "conduction_bottom_at": "Γ", "valence_spin_splitting_meV": 0, "valence_spin_splitting_coefficient_α_eV_Å": 0, "conduction_spin_splitting_meV": 0, "conduction_spin_splitting_coefficient_α_eV_Å": 0}, "ground_state": {"method": "r²SCAN", "program": "dft", "energy_above_hull_meV_per_atom": 25, "magnetic_order": "none"}, "notes_on_the_results": {"notes": ["Without the coupling, neither edge is a threefold level that lies clear of the other bands, so no split-off energy is given.", "The remaining notes are on the crystal's structure and ground state.", "The crystal lies 25 meV per atom above another structure of this formula, one built by analogy in space group Pnma."]}, "run_times": {"this_property": ["r²SCAN+SOC single point with band energies (8 atoms, 75 k-points, with a search for the band edges over many further k-points): 10 s on 16 vCPUs (AMD EPYC)."]}}